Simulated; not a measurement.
{"formula": "Zn2TiF8", "space_group": "C2/m", "property": "phonon spectrum", "method": {"name": "harmonic phonons by finite displacements in r²SCAN", "program": "The DFT code for the forces and phonopy 4.13 for the interpolation, with our own scripts for the force constants and sums", "known_error": "In our tests of r²SCAN on insulators without moments, the highest optical frequency at Γ, without any longitudinal shift, was typically 1.3% from the measured one (91 crystals) and the entropy at 298 K 1.2% (62), with nine in ten within about 6 and 4%, but one soft polar mode was 30% too low."}, "notes": ["The force constants are from frozen waves at 9 distinct wavevectors, on a superlattice that is at least 13 Å across.", "The LO–TO splitting is from Born charges and ε∞ found by perturbation theory with r²SCAN.", "The optical frequencies at Γ are without the shift of the longitudinal modes.", "The sums over the modes are given whether or not the crystal survives to each temperature, and leave out anharmonicity and thermal expansion.", "An instability between the calculated wavevectors could be missed, as could a weak one to a uniform strain.", "The Debye temperature is that of a Debye spectrum with the same mean frequency, and can lie far from the usual one, which rests on the sound waves.", "Wavevectors q are in the reciprocal axes of the conventional cell.", "The remaining notes are on the crystal's structure and ground state.", "The gap of a halide in r²SCAN is typically 25 to 35% too narrow, by our tests."], "caution": "Some of these results are doubtful; see the notes after them.", "structure": {"cell": {"a": 9.083, "b": 6.737, "c": 4.235, "beta": 92.5}, "sites": [["Zn", "4i", 0.3784, 0, 0.7343], ["Ti", "2a", 0, 0, 0], ["F", "4i", 0.164, 0, 0.7459], ["F", "4i", 0.4006, 0, 0.2475], ["F", "8j", 0.0971, 0.1995, 0.2355]], "relaxed_in": "r²SCAN", "starting_structure": "a calculated one from the Alexandria database"}, "values": {"has_imaginary_modes": false, "highest_frequency_cm-1": 704, "optical_frequencies_at_gamma_cm-1": [79, 84, 118, 124, 132, 159, 166, 171, 192, 212, 231, 242, 252, 263, 280, 288, 292, 296, 314, 319, 326, 368, 375, 390, 475, 478, 535, 559, 570, 641], "highest_longitudinal_frequency_at_gamma_cm-1": 704, "frequencies_at_zone_boundary_cm-1": {"q = (1, 0, 0)": [43, 50, 73, 88, 107, 120, 136, 146, 151, 162, 194, 198, 212, 219, 225, 243, 272, 274, 296, 304, 309, 318, 336, 343, 351, 371, 379, 474, 484, 553, 582, 631, 670], "q = (1/2, 1/2, 0)": [57, 67, 84, 90, 117, 122, 129, 140, 154, 160, 176, 193, 203, 212, 247, 251, 251, 278, 282, 285, 319, 322, 347, 348, 352, 383, 386, 474, 507, 530, 553, 641, 699], "q = (0, 0, 1/2)": [64, 64, 71, 117, 121, 125, 141, 142, 159, 160, 197, 198, 204, 211, 217, 256, 258, 262, 297, 299, 304, 311, 314, 358, 382, 404, 407, 476, 479, 521, 545, 637, 644], "q = (1/2, 1/2, 1/2)": [78, 95, 101, 106, 126, 128, 142, 151, 165, 174, 184, 190, 211, 215, 225, 226, 235, 263, 272, 287, 305, 323, 345, 361, 374, 378, 399, 478, 523, 540, 559, 618, 633], "q = (1, 0, 1/2)": [79, 102, 103, 105, 118, 124, 129, 164, 172, 176, 183, 184, 208, 210, 220, 257, 267, 269, 272, 288, 292, 316, 340, 354, 372, 384, 402, 486, 538, 544, 552, 607, 622]}, "dispersion_cm-1": {"(ζ, 0, 0)": {"ζ = 0": [0, 0, 0, 80, 84, 118, 124, 132, 166, 171, 175, 192, 212, 231, 243, 252, 264, 280, 292, 296, 303, 314, 319, 335, 368, 375, 411, 475, 478, 556, 559, 641, 697], "ζ = 1/2*": [17, 34, 86, 90, 97, 120, 128, 131, 168, 180, 182, 188, 195, 211, 234, 249, 274, 282, 287, 297, 312, 313, 329, 335, 366, 382, 392, 476, 484, 548, 570, 638, 684], "ζ = 1": [43, 50, 73, 88, 107, 120, 136, 146, 151, 162, 194, 198, 212, 219, 225, 243, 272, 274, 296, 304, 309, 318, 336, 343, 351, 371, 379, 474, 484, 553, 582, 631, 670]}, "(0, ζ, 0)": {"ζ = 0": [0, 0, 0, 80, 84, 118, 124, 132, 159, 169, 189, 192, 231, 242, 252, 263, 274, 280, 288, 292, 298, 319, 326, 341, 368, 375, 390, 475, 478, 535, 570, 641, 704], "ζ = 1/2*": [43, 60, 71, 102, 116, 118, 131, 142, 143, 157, 182, 200, 210, 222, 245, 258, 263, 263, 286, 290, 314, 319, 337, 346, 365, 378, 381, 473, 493, 514, 614, 640, 671], "ζ = 1": [43, 50, 73, 88, 107, 120, 136, 146, 151, 162, 194, 198, 212, 219, 225, 243, 272, 274, 296, 304, 309, 318, 336, 343, 351, 371, 379, 474, 484, 553, 582, 631, 670]}, "(0, 0, ζ)": {"ζ = 0": [0, 0, 0, 84, 113, 118, 124, 132, 166, 168, 171, 192, 212, 231, 252, 262, 280, 283, 292, 296, 303, 314, 319, 358, 368, 375, 400, 475, 478, 548, 559, 641, 651], "ζ = 1/4*": [39, 45, 82, 95, 113, 122, 141, 142, 154, 163, 176, 195, 202, 224, 238, 264, 273, 284, 289, 290, 304, 308, 314, 363, 373, 386, 408, 472, 476, 539, 553, 638, 651], "ζ = 1/2": [64, 64, 71, 117, 121, 125, 141, 142, 159, 160, 197, 198, 204, 211, 217, 256, 258, 262, 297, 299, 304, 311, 314, 358, 382, 404, 407, 476, 479, 521, 545, 637, 644]}}, "density_of_states": {"bin_width_cm-1": 40, "percent_of_modes": [1, 4, 11, 11, 9, 10, 9, 10, 8, 8, 1, 3, 3, 4, 2, 4, 2, 0]}, "mean_frequency_cm-1": 284, "mean_frequency_by_element_cm-1": {"Zn": 177, "Ti": 365, "F": 301}, "debye_temperature_of_the_mean_frequency_K": 545, "widest_gap_cm-1": 48, "branch_groups": [{"branches": 27, "range_cm-1": [0, 420], "kinetic_energy_percent": {"F": 71, "Zn": 22}}, {"branches": 6, "range_cm-1": [468, 704], "kinetic_energy_percent": {"F": 79, "Ti": 20}}], "zero_point_energy_meV_per_atom": 52.8, "vibrational_free_energy_meV_per_atom": {"50 K": 53, "100 K": 51, "200 K": 39, "298 K": 18, "600 K": -83, "1000 K": -275}, "vibrational_entropy_J_per_K_mol_atoms": {"50 K": 1.7, "100 K": 6.4, "200 K": 16.0, "298 K": 23.8, "600 K": 39.5, "1000 K": 51.9}, "isochoric_heat_capacity_J_per_K_mol_atoms": {"50 K": 3.8, "100 K": 10.1, "200 K": 17.6, "298 K": 20.8, "600 K": 23.7, "1000 K": 24.5}, "isochoric_specific_heat_at_298_K_J_per_g_K": 0.694, "mean_on_site_force_constant_N_per_m": {"Zn": 160, "Ti": 486, "F": 128}, "rms_displacement_along_one_axis_at_298_K_Å": null, "rms_displacement_along_one_axis_at_0_K_Å": null, "rms_displacement_by_axis_at_298_K_Å": null}, "ground_state": {"method": "r²SCAN", "program": "dft", "energy_above_hull_meV_per_atom": 59, "magnetic_order": "none"}, "notes_on_the_results": {"notes": ["No mode is imaginary at the wavevectors that were calculated. Between them the interpolation dips to 9i cm⁻¹ in a few modes, which is probably its own error. Calculated directly at q = (1/4, 0, 0), where it gave 6i, the lowest mode is 16 cm⁻¹.", "The zone's boundary is listed only where a wave doubles the cell. The softest mode there has 52% of its kinetic energy on Zn, 35% on F and 13% on Ti, and moves the atoms mostly along c. Zn moves furthest.", "The displacements are unsettled and may be far off, and the sums at 50 to 200 K are less sure than the rest, since they rest on the longest waves, which the interpolation makes too soft.", "The dispersion's lines are in the reciprocal axes of the conventional cell, and run from Γ up to the wave that doubles the primitive cell. A point with * is interpolated, which is least sure for the lowest branches, and can make a real mode imaginary. At ζ = 0 the longitudinal modes have their shift for that direction. Here the interpolation may well make the lowest modes too soft."]}, "run_times": {"this_property": ["r²SCAN single point, 93 runs: from 10 s (11 atoms, 96 k-points) to 53 s (22 atoms, 48 k-points) on 4 vCPUs (Intel Xeon), summing to 41 min.", "r²SCAN single point, 49 runs: from 11 s (44 atoms, 24 k-points) to 1.9 min (88 atoms, 18 k-points) on 16 vCPUs, summing to 20 min.", "r²SCAN DFPT permittivity and Born charges with their ground state (11 atoms, 80 k-points, further k-points of its own for the field's response): 10 s on 16 vCPUs (AMD EPYC).", "phonopy, phonon spectrum and thermal properties from given force constants (11 atoms): 4 s on 4 vCPUs (AMD EPYC).", "phonopy, phonon density of states from given force constants (11 atoms): 2 s on 4 vCPUs (AMD EPYC).", "phonopy, phonon dispersion from given force constants (11 atoms): 2 s on 4 vCPUs (AMD EPYC).", "Together these used 8.1 vCPU-hours."]}}